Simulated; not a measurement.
{"formula": "Sc8SiTe4Se3", "space_group": "R-3m", "property": "orbital make-up of the electronic states", "method": {"name": "r²SCAN, with Löwdin's projections of the states", "program": "our DFT code", "known_error": "In our tests on 61 crystals, our DFT code and VASP agreed within 0.05 eV on a centre and 1 point on a share nine times in ten, but another choice of orbitals often changes a share by 10 to 60% of itself, and typically moves a centre by 0.1 eV, or by 0.3 for an early metal's d and 0.7 for a metal's p."}, "notes": ["Our DFT code projects the states on free atoms' orbitals, made orthogonal by Löwdin's method, and our own script averages over energy, so counts and shares are approximate.", "A shell's centre is the mean energy of the middle 80% of its filled states, over all its element's atoms, and its marks are the means around their 10% and 90% points. Its count includes its share of the bonds, so a formally empty shell has one too.", "Energies are from the Fermi level, and states are counted down to −17 eV. A shell may have gaps between its marks, so its centre is a mean and needn't be a level. Weight in a distant band can pull a mark far out, and the centre too.", "Densities of states are of both spins, and are converged to about 5%, except beside narrow peaks and in dips. Those at the Fermi level are averaged over about 0.1 eV, so beside a steep edge they take in its tail.", "The rest of the states lies in shells that aren't named, such as most elements' outer s, or in no orbital, as between the atoms. Most metals' empty p shells aren't projected on, so their neighbours' counts and shares take in part of that weight.", "The d shell of Sc is wide enough to take in part of the neighbours' states, so its weight in the filled states and at the Fermi level can be too high.", "These states are calculated without spin–orbit coupling, which would split Se 4p and Te 5p."], "structure": {"cell": {"a": 7.976, "c": 19.952}, "sites": [["Sc", "6c", 0, 0, 0.2614], ["Sc", "18h", 0.1603, 0.8397, 0.071], ["Si", "3a", 0, 0, 0], ["Te", "3b", 0, 0, 0.5], ["Te", "9d", 0.5, 0, 0.5], ["Se", "9e", 0.5, 0, 0]], "relaxed_in": "r²SCAN", "starting_structure": "a calculated one from the Alexandria database"}, "values": {"filled_shells": {"Sc 3d": {"electrons_per_atom": 1.9, "centre_eV": -2.84, "lower_mark_eV": -7.5, "upper_mark_eV": -0.3}, "Si 3p": {"electrons_per_atom": 3.4, "centre_eV": -2.46, "lower_mark_eV": -4.5, "upper_mark_eV": -1.8}, "Te 5s": {"electrons_per_atom": 1.7, "centre_eV": -12.51, "lower_mark_eV": -13.0, "upper_mark_eV": -11.5}, "Te 5p": {"electrons_per_atom": 4.7, "centre_eV": -4.1, "lower_mark_eV": -5.8, "upper_mark_eV": -2.6}, "Se 4p": {"electrons_per_atom": 4.7, "centre_eV": -5.24, "lower_mark_eV": -6.3, "upper_mark_eV": -3.9}}, "states_at_the_fermi_level_per_eV_per_atom": 0.51, "mean_states_per_eV_per_atom_in_ranges_from_the_fermi_level": {"−1.5 to 0 eV": 0.25, "−0.3 to 0 eV": 0.43, "0 to 0.3 eV": 0.6, "0 to 1.5 eV": 1.17}, "shares_at_the_fermi_level_percent": {"Sc 3d": 88, "Te 5p": 4, "Se 4p": 1, "Si 3p": 1, "the rest": 6}, "states_at_the_fermi_level_per_eV_per_atom_of_its_element": {"Sc 3d": 0.9, "Si 3p": 0.057, "Te 5s": 0.004, "Te 5p": 0.075, "Se 4p": 0.037}}, "ground_state": {"method": "r²SCAN", "program": "our DFT code", "energy_above_hull_meV_per_atom": 21, "magnetic_order": "none"}, "notes_on_the_results": {"notes": ["Within 1.5 eV of the Fermi level the density of states, per eV and atom and averaged over about 0.1 eV, is highest (2.52) at the upper end of that range. Within 1.5 eV of the Fermi level it is lowest (0.038) at −1.40 eV."]}, "run_times": {"this_property": ["Our DFT code, r²SCAN single point with density of states (16 atoms, 6×6×6 k-mesh, 10×10×10 k-mesh for the density of states): 29 s on 16 vCPUs (AMD EPYC)."]}}